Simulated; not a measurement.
{"formula": "Ba3Al2As4", "space_group": "C2/c", "property": "Bader charges", "method": {"name": "r²SCAN+rVV10, with Bader's analysis of the density", "program": "our DFT code", "known_error": "In our tests on over 100 crystals, our DFT code's and VASP's mean charges of an element differed by 0.01 e in the median, and by about 0.3 e at most, in perchlorates, where our DFT code's match a calculation with all the electrons."}, "notes": ["A Bader charge is not an oxidation state: in a salt it's usually smaller, and in an alloy it also counts how the atoms share the space.", "Our own script averages the atoms' charges, and gives any maximum of the density on a bond between two like atoms of a non-metal or metalloid to those atoms.", "The remaining notes are on the crystal's structure and ground state.", "The gap in r²SCAN+rVV10 is typically 20 to 30% too narrow, by our tests."], "caution": "The crystal's structure or ground state is in some doubt; see the notes after the results.", "structure": {"cell": {"a": 13.924, "b": 10.75, "c": 7.174, "beta": 94.4}, "sites": [["Ba", "4e", 0, 0.1002, 0.25], ["Ba", "8f", 0.1282, 0.3713, 0.5705], ["Al", "8f", 0.2057, 0.1231, 0.9334], ["As", "8f", 0.1196, 0.3164, 0.0289], ["As", "8f", 0.1665, 0.0735, 0.5972]], "relaxed_in": "r²SCAN+rVV10", "starting_structure": "a calculated one from the Alexandria database"}, "values": {"mean_charges_e": {"Ba": 1.35, "Al": 1.96, "As": -1.99}, "mean_basin_volumes_Å3": {"Ba": 28.9, "Al": 8.1, "As": 41.2}}, "ground_state": {"method": "r²SCAN+rVV10", "program": "our DFT code", "energy_above_hull_meV_per_atom": 10, "magnetic_order": "none"}, "notes_on_the_results": {"notes": ["The remaining notes are on the crystal's structure and ground state.", "The crystal lies 10 meV per atom above another structure of this formula, one from the Materials Project in space group Pnma."]}, "run_times": {"this_property": ["Our DFT code, r²SCAN+rVV10 single point with Bader charges (18 atoms, 80 k-points): 21 s on 16 vCPUs (AMD EPYC)."]}}